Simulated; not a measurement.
{"formula": "Rb(HF)(H2PO4)", "space_group": "Pna2_1", "property": "spin–orbit splittings at the band edges", "method": {"name": "r²SCAN with spin–orbit coupling", "program": "dft", "known_error": "In our tests on 11 semiconductors with no atom heavier than tellurium, r²SCAN's split-off energies were typically 5% under the measured ones (in Carrier and Wei, arXiv:cond-mat/0403409), while its gaps are usually too narrow, and its spin splittings have had only one test against measurement (Sakano et al., arXiv:1205.3005)."}, "notes": ["The bands, and so the gap, were made self-consistent with spin–orbit coupling, with no atom moved.", "Coordinates of k are in the reciprocal axes of the conventional cell.", "The remaining notes are on the crystal's structure and ground state.", "The gap in r²SCAN is typically 20 to 30% too narrow, by our tests."], "values": {"r²SCAN_gap_without_the_coupling_eV": 6.46, "r²SCAN_gap_with_the_coupling_eV": 6.46, "valence_top_at": "near k = (0, 0.42, 0)", "conduction_bottom_at": "Γ", "valence_spin_splitting_meV": 2, "conduction_spin_splitting_meV": 0, "conduction_spin_splitting_coefficient_α_eV_Å": "under 0.05"}, "structure": {"cell": {"a": 9.032, "b": 4.628, "c": 11.954}, "sites": [["Rb", "4a", 0.1544, 0.1307, 0], ["H", "4a", 0.1025, 0.8644, 0.2923], ["H", "4a", 0.1027, 0.2493, 0.595], ["H", "4a", 0.214, 0.6801, 0.7909], ["P", "4a", 0.0222, 0.4221, 0.2552], ["O", "4a", 0.0249, 0.4695, 0.6421], ["O", "4a", 0.0988, 0.6645, 0.3273], ["O", "4a", 0.1135, 0.673, 0.8292], ["O", "4a", 0.1287, 0.1684, 0.2474], ["F", "4a", 0.1579, 0.0996, 0.5492]], "relaxed_in": "r²SCAN", "starting_structure": "a measured one from the Crystallography Open Database"}, "ground_state": {"method": "r²SCAN", "program": "dft", "energy_above_hull_meV_per_atom": 0, "magnetic_order": "none"}, "notes_on_the_results": {"notes": ["Without the coupling, neither edge is a threefold level that lies clear of the other bands, so no split-off energy is given.", "Spins at the valence edge: the band's two branches lie 1.6 meV apart. The edge lies 0.113 Å⁻¹ from the zone-boundary point k = (0, 0.5, 0), where time reversal makes them meet, and 1.5 meV higher than the band there. At that point the level is fourfold, or nearly, so no one linear coefficient describes it.", "Spins at the conduction edge: the band's two branches lie within 1 meV of each other. Near Γ they have no splitting that is linear in k, or one with a coefficient under 0.05 eV Å."]}, "run_times": {"this_property": ["r²SCAN+SOC single point with band energies (40 atoms, 24 k-points, with a search for the band edges over many further k-points): 2.6 min on 16 vCPUs (AMD EPYC)."]}}